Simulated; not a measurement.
{"formula": "Sr2Pt4AgZn3", "space_group": "P-4m2", "property": "electric field gradients and quadrupole couplings", "method": {"name": "r²SCAN", "program": "dft", "known_error": "These runs use's own PAW data, which differ from the ground state's."}, "notes": ["The gradients are for atoms at rest. Vzz is the tensor's principal value of largest size. A coupling is the size of eQVzz/h, for the isotope's tabulated quadrupole moment Q (Stone, IAEA, INDC(NDS)-0833, 2021). A site's number counts its element's sites in the structure's order.", "Spin–orbit coupling is left out, which can move the gradients at and beside Pt. In our tests it moved some heavy elements' by next to nothing, and Bi's in Bi₂Se₃ by over half."], "caution": "Some of these results are doubtful; see the notes after them.", "structure": {"cell": {"a": 4.232, "c": 11.04}, "sites": [["Sr", "2g", 0, 0.5, 0.2443], ["Pt", "1a", 0, 0, 0], ["Pt", "1b", 0.5, 0.5, 0], ["Pt", "2g", 0, 0.5, 0.6495], ["Ag", "1c", 0.5, 0.5, 0.5], ["Zn", "1d", 0, 0, 0.5], ["Zn", "2g", 0, 0.5, 0.8742]], "relaxed_in": "r²SCAN", "starting_structure": "a calculated one from the Alexandria database"}, "values": {"sites": {"Sr": {"Vzz_1e21_V_per_m2": 1.64, "asymmetry": 0.5, "isotope": "87Sr", "quadrupole_coupling_size_MHz": 12.1, "highest_NQR_line_MHz": 1.97}, "Pt1": {"Vzz_1e21_V_per_m2": 24.0, "asymmetry": 0.0, "Vzz_axis": "along c"}, "Pt2": {"Vzz_1e21_V_per_m2": 23.3, "asymmetry": 0.0, "Vzz_axis": "along c"}, "Pt3": {"Vzz_1e21_V_per_m2": -18.2, "asymmetry": 0.77, "Vzz_axis": "along c (towards a neighbouring Zn)"}, "Ag": {"Vzz_1e21_V_per_m2": -0.78, "asymmetry": 0.0}, "Zn1": {"Vzz_1e21_V_per_m2": 0.5, "asymmetry": 0.0, "isotope": "67Zn", "quadrupole_coupling_size_MHz": 1.46, "highest_NQR_line_MHz": 0.438}, "Zn2": {"Vzz_1e21_V_per_m2": -5.98, "asymmetry": 0.04, "isotope": "67Zn", "quadrupole_coupling_size_MHz": 17.6, "highest_NQR_line_MHz": 5.29}}}, "ground_state": {"method": "r²SCAN", "program": "dft", "energy_above_hull_meV_per_atom": 74, "magnetic_order": "none"}, "notes_on_the_results": {"notes": ["By Löwdin's projections in the DFT code, Pt1's d orbitals hold 9.28 electrons, and dxy + dx²−y² − (dxz + dyz)/2 − dz² is −0.07, with z along the axis of Vzz; Pt2's d orbitals hold 9.27 electrons, and dxy + dx²−y² − (dxz + dyz)/2 − dz² is −0.07, with z along the axis of Vzz; Pt3's d orbitals hold 9.33 electrons, and dxy + dx²−y² − (dxz + dyz)/2 − dz² is +0.03, with z along the axis of Vzz. These counts move charge from anions to cations, so they compare only between sites with like neighbours, and to about 0.03 electron. A positive imbalance makes Vzz more positive, but uneven p orbitals, which aren't counted, often outweigh it.", "The gradient at Pt1, Pt2 and Pt3 is what is left of large parts that cancel.", "At Sr, Ag, Zn1 and Zn2, a coarser mesh of k-points may change the gradient by up to a quarter, or by 0.04 × 10²¹ V/m² where it is small.", "We haven't compared a gradient at Pt1, Pt2 and Pt3 with measurement, so the known error doesn't cover it."]}, "run_times": {"this_property": ["r²SCAN single point with electric field gradients (10 atoms, 1,960 k-points): 3.5 min on 4 vCPUs (Intel Xeon).", "r²SCAN single point with electric field gradients on a coarser k-mesh as a check (10 atoms, 968 k-points): 52 s on 4 vCPUs (Intel Xeon).", "r²SCAN single point (10 atoms, 432 k-points): 60 s on 4 vCPUs (Intel Xeon).", "Together these used 21 vCPU-minutes."]}}